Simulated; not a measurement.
{"formula": "Ti4TaGe3", "space_group": "I4/mcm", "property": "plasma frequency and Fermi velocity", "method": {"name": "r²SCAN", "program": "The DFT code and BoltzTraP2 26.3.1", "known_error": "In our tests on 28 metals, its plasma frequencies missed the measured ones by 13% in the median and were mostly too high, most of all in the magnets Fe and FeSn, at 1.7 and 2.6 times the measured."}, "notes": ["BoltzTraP2 interpolated the bands from 1595 irreducible k-points. The sums over the Fermi surface are at 300 K, without spin–orbit coupling. The plasma frequency is Drude's, unscreened. All electrons are taken to have one mean free path λ, which isn't calculated. Correlations that make electrons heavier are left out."], "values": {"plasma_frequency_eV": 2.57, "rms_fermi_velocity_1e5_m_per_s": 2.47, "resistivity_times_mean_free_path_1e-16_ohm_m2": 20.1, "lowest_plasma_frequency_eV": 1.83, "highest_plasma_frequency_eV": 3.62, "resistivity_times_mean_free_path_along_best_axis_1e-16_ohm_m2": 11.6, "resistivity_times_mean_free_path_along_worst_axis_1e-16_ohm_m2": 32.0}, "structure": {"cell": {"a": 9.994, "c": 5.168}, "sites": [["Ti", "16k", 0.0766, 0.2215, 0], ["Ta", "4b", 0, 0.5, 0.25], ["Ge", "4a", 0, 0, 0.25], ["Ge", "8h", 0.1653, 0.6653, 0]], "relaxed_in": "r²SCAN", "starting_structure": "a calculated one from the Alexandria database"}, "ground_state": {"method": "r²SCAN", "program": "dft", "energy_above_hull_meV_per_atom": 23, "magnetic_order": "none"}, "notes_on_the_results": {"notes": ["The plasma frequency is 1.83 eV in the ab plane and 3.62 along c, with a root mean square of 2.57. On their own k-mesh, these sums have 0.67 states per eV and atom at the Fermi level.", "The resistivity times λ is 32.0 × 10⁻¹⁶ Ω m² in the ab plane and 11.6 along c, with a harmonic mean of 20.1."]}, "run_times": {"this_property": ["r²SCAN single point with band energies, 10 runs (16 atoms, 160 k-points): from 9 s (bands at 42 k-points) to 43 s (bands at 797 k-points) on 16 vCPUs (AMD EPYC), summing to 5.2 min.", "BoltzTraP2, band interpolation and Boltzmann transport, 5 runs (16 atoms, 10 bands): from 3 s (42 irreducible k-points) to 18 s (1,595 irreducible k-points) on 4 vCPUs (Intel Xeon), summing to 31 s.", "Together these used 86 vCPU-minutes."]}}